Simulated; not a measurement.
{"title": "SiHCl₃(g) → SiCl₃* + H*, at the two atoms of one dimer (bare Si and bare Si) on otherwise H-covered 3C-SiC(001)-2×1", "sort": "dissociative adsorption", "process": "epitaxy on 3C-SiC from the vapour, or its doping, pretreatment or contamination", "equation": "SiHCl₃(g) → SiCl₃* + H*", "surface": "H-covered 3C-SiC(001)-2×1: rows of dimers, eight to a cell, on the face that ends in Si. Each dangling bond bears H, except at the reacting site. The site is the two atoms of one dimer (Si and Si), which are bare. What it costs to uncover a site isn't counted. In the equation, * marks a group on the surface.", "molecules": ["trichlorosilane"], "series": [{"series": "dissociative adsorption, as the crystal changes (reaction: SiHCl₃(g) → SiCl₃* + H*; face: (001)-2×1; cover of the other sites: H; site: the two atoms of one dimer)", "what_changes": "the crystal", "here": "3C-SiC, at the two atoms of one dimer (bare Si and bare Si)"}, {"series": "dissociative adsorption, as the reaction changes (crystal: 3C-SiC; face: (001)-2×1; cover of the other sites: H; at the two atoms of one dimer (bare Si and bare Si))", "what_changes": "the reaction", "here": "SiHCl₃(g) → SiCl₃* + H*"}], "method": {"slab": "The slab has 7 atomic layers, and was built at the bulk's r²SCAN+rVV10 lattice constants. Its lowest two layers are held, as is the underside's ending of H on dimers. The top's reconstruction and cover were chosen, and weren't tested against others. For this record DFT relaxed all but the 48 held atoms of the slab's 142 (Si₆₄C₄₈H₃₀), in a periodic cell of 12.31 by 12.31 Å at 90° (1.52 nm²) that is 25 Å high.", "dft": "Plane-wave PAW DFT in our DFT code, with a cutoff of 510 eV (around which the plane waves fade out), a 2×2 mesh of k-points shifted from Γ by 0.5 and 0.5 of a step, Gaussian smearing of 0.02 eV and a dipole correction. Each gas is one molecule in a box, at the same cutoff. Structures were converged on r²SCAN+rVV10's own forces, to 0.03 eV/Å unless a doubt says otherwise, by our optimiser, in which a learned potential only chooses the next point. Each energy is then a single point with a search for lower electronic states, magnetic ones included. The values in HSE06-D3(BJ), rev-vdW-DF2 and RPBE are such single points on r²SCAN+rVV10's structures, and not those methods' own minima or saddles. RPBE has no dispersion term, so can put a state that dispersion binds, as it does a large adsorbed molecule, far too high.", "search": "Paths were searched with the potential PET-MAD (PET-MAD-S 1.6, learned from r²SCAN without spin), with D3(BJ) added. From 2 choices of reacting atoms it relaxed 109 poses with the bonds half made, tried to climb from 2 of them to saddles, and drove the bonds from 26 other starts, and found 13 paths, repeats included. 2 of the lowest paths were then tried in DFT. The record gives one that runs downhill from the gas if there is one, and otherwise the lowest, preferring those without side reactions. Each saddle has a negative curvature in DFT, and was followed down on both sides. A lower path, or another reaction altogether, may exist. Any barrier between the gas and the path's start wasn't searched for in DFT.", "zero_point_terms": "They are harmonic, from the vibrations of 13 atoms at and around the reacting bonds, with all the others held. Each is for r²SCAN+rVV10's own states, and needn't suit a method whose value is between others.", "warnings": "The optimiser's points go through the program's interface for dynamics, which can warn of a trajectory's energy whenever the search jumps to an unrelated structure. A real change of electronic state at a given structure shows against its single point, and is then listed as a doubt."}, "known_errors": ["This sort of step missed our check against measurements. Against 3 measured activation energies of hydrides' and HCl's sticking on Si(001) and Ge(001), with zero-point terms added and the lowest of our mechanisms for each, r²SCAN+rVV10 was off by 0.33 eV on average (98% of their mean size), and too low in each. On the same structures the error was 0.26 eV (77%) in HSE06-D3(BJ), 0.21 eV (62%) in rev-vdW-DF2, 0.19 eV (57%) in RPBE. An apparent activation energy of sticking is only a rough measure of the saddle's energy from the gas.", "In 94 random steps of this kind, a second search with two to four times the tries found a path more than 0.1 eV lower, or one with no barrier, in 6, where barriers averaged 1.0 eV. Six slower ones hadn't ended, and neither search can find a mechanism that wasn't among its routes.", "On our structures, mostly of non-metals, VASP's single points repeated 133 of r²SCAN+rVV10's barriers to 0.008 eV on average (1% of their mean size), and 159 reaction energies to 0.012 eV (1%). A finer k-mesh moved such values by under 0.01 eV on average (under 1%), and by 0.17 eV at most.", "Energies are electronic ones, extrapolated to no smearing, with no zero-point, thermal or entropy terms and no spin–orbit coupling. They hold for this slab and coverage, and the slab's size wasn't varied for this case."], "reacting_bonds": {"site_and_mechanism": "SiCl₃ goes to a surface Si atom and H to the other", "bonds_to_form": ["Si143–Si12", "H147–Si11"], "bonds_to_break": ["Si143–H147"]}, "outcome": "One saddle was found on the path.", "values": [{"quantity": "barrier", "definition": "The energy of the saddle less that of the adsorbed complex. The path itself starts 0.09 eV above the latter, and no barrier between those two was calculated.", "eV": {"r²SCAN+rVV10": 0.4, "HSE06-D3(BJ)": 0.43, "rev-vdW-DF2": 0.4, "RPBE": 0.42}, "agreement": "The slab's 3 methods with dispersion span 0.03 eV, or 7% of r²SCAN+rVV10's value.", "zero_point_term_to_add_eV": {"r²SCAN+rVV10": -0.04}}, {"quantity": "saddle's energy from the gas", "definition": "The energy of the saddle less that of the reactants apart. It's negative where the saddle lies below the gas's level.", "eV": {"r²SCAN+rVV10": -0.11, "HSE06-D3(BJ)": -0.33, "rev-vdW-DF2": -0.06, "RPBE": 0.71}, "agreement": "The slab's 3 methods with dispersion agree on the sign, and span 0.27 eV, or 245% of r²SCAN+rVV10's value. RPBE, without dispersion, has the opposite sign to r²SCAN+rVV10.", "zero_point_term_to_add_eV": {"r²SCAN+rVV10": -0.02}}, {"quantity": "reverse barrier", "definition": "The energy of the saddle less that of the path's end.", "eV": {"r²SCAN+rVV10": 2.8, "HSE06-D3(BJ)": 2.95, "rev-vdW-DF2": 2.6, "RPBE": 2.46}, "agreement": "The slab's 3 methods with dispersion span 0.35 eV, or 13% of r²SCAN+rVV10's value.", "zero_point_term_to_add_eV": {"r²SCAN+rVV10": -0.07}}, {"quantity": "largest rise", "definition": "Each method's own largest rise from one state to a later one, between the reactants and the products, among the states that it calculated. In r²SCAN+rVV10 it's from the adsorbed complex to the saddle.", "eV": {"r²SCAN+rVV10": 0.4, "HSE06-D3(BJ)": 0.43, "rev-vdW-DF2": 0.4, "RPBE": 0.71}, "agreement": "The slab's 3 methods with dispersion span 0.03 eV, or 7% of r²SCAN+rVV10's value.", "zero_point_term_to_add_eV": {"r²SCAN+rVV10": -0.04}}, {"quantity": "adsorption energy", "definition": "The energy of the adsorbed complex less that of the reactants apart. It's negative where the gas binds, before it reacts. Only places near the reacting sites were searched.", "eV": {"r²SCAN+rVV10": -0.51, "HSE06-D3(BJ)": -0.76, "rev-vdW-DF2": -0.47, "RPBE": 0.29}, "agreement": "The slab's 3 methods with dispersion agree on the sign, and span 0.29 eV, or 57% of r²SCAN+rVV10's value. RPBE, without dispersion, has the opposite sign to r²SCAN+rVV10.", "zero_point_term_to_add_eV": {"r²SCAN+rVV10": 0.02}}, {"quantity": "reaction energy", "definition": "The energy of the path's end less that of the reactants apart. It's negative where the step releases energy. The product is the minimum in which this path ends, and may not be the lowest.", "eV": {"r²SCAN+rVV10": -2.91, "HSE06-D3(BJ)": -3.28, "rev-vdW-DF2": -2.66, "RPBE": -1.75}, "agreement": "The slab's 3 methods with dispersion agree on the sign, and span 0.62 eV, or 21% of r²SCAN+rVV10's value. RPBE, without dispersion, has the same sign as r²SCAN+rVV10.", "zero_point_term_to_add_eV": {"r²SCAN+rVV10": 0.05}}, {"quantity": "reaction energy to the lowest product found", "definition": "The same equation's energy, to the lowest product of a separate search over sites and conformers, which a learned potential proposed and DFT relaxed. No path to that product was calculated. This case's series take this value. Its route or site, before it relaxed: SiCl₃ goes to a surface Si atom and H to the other. In it Si11 is bonded to H147, C23, C27 and Si12; Si12 is bonded to C28, C24, Si11 and Si143; Si143 is bonded to Cl144, Cl145, Cl146 and Si12; H147 is bonded to Si11.", "eV": {"r²SCAN+rVV10": -3.04, "HSE06-D3(BJ)": -3.4, "rev-vdW-DF2": -2.78, "RPBE": -1.85}, "agreement": "The slab's 3 methods with dispersion agree on the sign, and span 0.62 eV, or 20% of r²SCAN+rVV10's value. RPBE, without dispersion, has the same sign as r²SCAN+rVV10."}], "rate_constants": {"about": "log₁₀ of rates in s⁻¹ over one saddle at one site, by harmonic transition-state theory. Each takes its method's energies, and r²SCAN+rVV10's quantum vibrations of the atoms that the zero-point terms cover, with those under 50 cm⁻¹ raised to that. The spread is that of the methods with dispersion. It isn't the whole error, since tunnelling, other paths, anharmonic motion and the other atoms' entropy are left out. None is given where a barrier is too low for the theory, or from a molecule that the method binds by under 3kT. They haven't been checked against measurements, and aren't rates of growth or etching.", "tables": [{"of": "From the gas over the saddle. It's for a free site and an ideal gas at 1 Torr, and holds while adsorbed molecules mostly desorb again. None is given where they would mostly fill the site.", "rates": [{"celsius": 1100, "log10_per_second": {"r²SCAN+rVV10": 1.7, "HSE06-D3(BJ)": 2.6, "rev-vdW-DF2": 1.6, "RPBE": -1.3}, "spread_in_decades": 1.0}, {"celsius": 1350, "log10_per_second": {"r²SCAN+rVV10": 1.8, "HSE06-D3(BJ)": 2.5, "rev-vdW-DF2": 1.7, "RPBE": -0.7}, "spread_in_decades": 0.8}, {"celsius": 1600, "log10_per_second": {"r²SCAN+rVV10": 1.9, "HSE06-D3(BJ)": 2.5, "rev-vdW-DF2": 1.8, "RPBE": -0.3}, "spread_in_decades": 0.7}]}, {"of": "From the adsorbed complex over the saddle. The molecule can desorb instead, so this doesn't rank gases by how readily they react.", "rates": [{"celsius": 1100, "log10_per_second": {"r²SCAN+rVV10": 11.1, "HSE06-D3(BJ)": 11.0, "rev-vdW-DF2": 11.1, "RPBE": null}, "spread_in_decades": 0.1}, {"celsius": 1350, "log10_per_second": {"r²SCAN+rVV10": 11.3, "HSE06-D3(BJ)": 11.2, "rev-vdW-DF2": 11.3, "RPBE": null}, "spread_in_decades": 0.1}, {"celsius": 1600, "log10_per_second": {"r²SCAN+rVV10": 11.4, "HSE06-D3(BJ)": 11.4, "rev-vdW-DF2": null, "RPBE": null}}]}, {"of": "Backwards from the path's end over the saddle.", "rates": [{"celsius": 1100, "log10_per_second": {"r²SCAN+rVV10": 3.6, "HSE06-D3(BJ)": 3.1, "rev-vdW-DF2": 4.3, "RPBE": 4.8}, "spread_in_decades": 1.2}, {"celsius": 1350, "log10_per_second": {"r²SCAN+rVV10": 5.2, "HSE06-D3(BJ)": 4.7, "rev-vdW-DF2": 5.8, "RPBE": 6.2}, "spread_in_decades": 1.1}, {"celsius": 1600, "log10_per_second": {"r²SCAN+rVV10": 6.3, "HSE06-D3(BJ)": 5.9, "rev-vdW-DF2": 6.9, "RPBE": 7.2}, "spread_in_decades": 1.0}]}]}, "notes": ["HSE06-D3(BJ)'s values are less sure, since the program warned of the surface before the step (dispersion reference change)."], "states": {"about": "All of these are r²SCAN+rVV10's, unless a key names another method. An atom's number is its place in the cell, and a bonded neighbour is any atom within about 1.3 times the sum of the covalent radii, which at a saddle can be a mere contact. Energies count from the surface before the step, with any arriving gas far away. An imaginary wavenumber is from DFT's curvature along a direction that the optimiser's model gave, so its size is a lower limit. Stiff vibrations are the harmonic ones above 1300 cm⁻¹, of the atoms around the reacting bonds alone. Bader's charges are left out where their basins were doubtful, and on a slab with covalent bonds between like atoms, where their signs can mislead. Löwdin's are on another scale, and are too positive by the electrons that their orbitals miss, as their mean shows. A slab's gap and edges are those of the whole thin slab at its k-points, surface states and underside included, so they aren't the material's own. Those points omit Γ, so they can overstate even the slab's gap, and serve only to compare states. Where a molecule has no bound empty level, its LUMO is a state of its box. The dipole is the whole cell's, and is positive where its positive end is on top.", "in_order": [{"state": "the surface before the step", "is": "a minimum", "bonded_neighbours_Å": {"Si11": "C23 1.99, C27 1.99, Si12 2.37", "Si12": "C24 1.83, C28 1.83, Si11 2.37"}, "loewdin_charges_e": {"Si11": 0.19, "Si12": 0.81, "mean of all atoms": 0.04}, "gap_eV": {"r²SCAN+rVV10": 1.06, "HSE06-D3(BJ)": 1.6}, "band_edges_from_the_vacuum_eV": {"r²SCAN+rVV10": {"highest_filled": -4.86, "lowest_empty": -3.8}, "HSE06-D3(BJ)": {"highest_filled": -5.11, "lowest_empty": -3.51}}, "dipole_e_Å": 0.04}, {"state": "the arriving gas", "is": "a molecule of SiHCl₃", "lengths_Å": {"Si143–H147": 1.47}, "stiff_vibrations_per_cm": [2303], "bonded_neighbours_Å": {"Si143": "H147 1.47, Cl146 2.03, Cl144 2.03, Cl145 2.03", "H147": "Si143 1.47"}, "loewdin_charges_e": {"Si143": 1.09, "H147": -0.08, "mean of all atoms": 0.07}, "homo_lumo_gap_eV": {"r²SCAN+rVV10": 7.45, "HSE06-D3(BJ)": 8.21}}, {"state": "the adsorbed complex", "is": "a minimum off the path, the lowest that was found with the gas whole, which may lie at another site", "energy_eV": -0.51, "lengths_Å": {"Si143–H147": 1.46, "Cl145–Si12": 2.55, "Cl145–H137": 2.54}, "stiff_vibrations_per_cm": [2339], "bonded_neighbours_Å": {"Si12": "C28 1.84, C24 1.84, Si11 2.36, Cl145 2.55", "H137": "Si9 1.48", "Si143": "H147 1.46, Cl144 2.01, Cl146 2.03, Cl145 2.11", "Cl145": "Si143 2.11, Si12 2.55", "H147": "Si143 1.46"}, "loewdin_charges_e": {"Si12": 0.78, "H137": -0.1, "Si143": 1.05, "Cl145": -0.1, "H147": -0.05, "mean of all atoms": 0.04}, "gap_eV": {"r²SCAN+rVV10": 1.59, "HSE06-D3(BJ)": 2.09}, "dipole_e_Å": 0.31, "other_bonds_since_the_reactants": "Si12–Cl145 formed"}, {"state": "the path's start", "is": "a minimum", "energy_eV": -0.42, "lengths_Å": {"Si143–Si12": 4.03, "H147–Si11": 2.05, "Si143–H147": 1.51}}, {"state": "the saddle", "is": "a saddle", "energy_eV": -0.11, "lengths_Å": {"Si143–Si12": 3.23, "H147–Si11": 1.72, "Si143–H147": 1.62}, "angles_deg": {"H147–Si143–Si12": 68, "Si143–H147–Si11": 133}, "imaginary_wavenumber_per_cm": 138, "stiff_vibrations_per_cm": [1455], "bonded_neighbours_Å": {"Si11": "H147 1.72, C23 1.84, C27 1.84, Si12 2.33", "Si12": "C24 1.96, C28 1.96, Si11 2.33", "Si143": "H147 1.62, Cl144 2.03, Cl145 2.03, Cl146 2.07", "H147": "Si143 1.62, Si11 1.72"}, "loewdin_charges_e": {"Si11": 0.8, "Si12": 0.2, "Si143": 1.03, "H147": -0.12, "mean of all atoms": 0.04}, "gap_eV": {"r²SCAN+rVV10": 1.09, "HSE06-D3(BJ)": 1.56}, "dipole_e_Å": 0.01}, {"state": "the path's end", "is": "a minimum", "energy_eV": -2.91, "lengths_Å": {"Si143–Si12": 2.44, "H147–Si11": 1.48, "Si143–H147": 3.91}, "stiff_vibrations_per_cm": [2240], "bonded_neighbours_Å": {"Si11": "H147 1.48, C23 1.88, C27 1.88, Si12 2.40", "Si12": "C28 1.90, C24 1.90, Si11 2.40, Si143 2.44", "Si143": "Cl145 2.05, Cl144 2.05, Cl146 2.06, Si12 2.44", "H147": "Si11 1.48"}, "loewdin_charges_e": {"Si11": 0.67, "Si12": 0.49, "Si143": 0.87, "H147": -0.07, "mean of all atoms": 0.04}, "gap_eV": {"r²SCAN+rVV10": 2.49, "HSE06-D3(BJ)": 3.03}, "dipole_e_Å": -0.14}]}, "structures": {"about": "Positions in Å of the reacting groups and the atoms that hold them, with the vacuum along +z. The slab is periodic in its plane, so two bonded atoms may be printed a cell apart. The minima and saddles are r²SCAN+rVV10's.", "the path's start": "Si11 6.74 6.16 13.56; Si12 9.08 6.16 14.00; C23 6.16 4.60 12.77; C24 9.22 4.60 12.76; C27 6.16 7.71 12.77; C28 9.22 7.71 12.76; Si143 6.30 6.14 16.91; Cl144 7.35 7.81 17.33; Cl145 7.39 4.49 17.30; Cl146 4.55 6.11 17.93; H147 5.94 6.14 15.45", "the saddle": "Si11 6.65 6.16 13.58; Si12 8.95 6.16 13.94; C23 6.15 4.59 12.76; C24 9.23 4.60 12.77; C27 6.15 7.72 12.76; C28 9.23 7.71 12.77; Si143 7.13 6.14 16.60; Cl144 8.02 7.88 17.16; Cl145 8.04 4.43 17.16; Cl146 5.37 6.13 17.69; H147 6.23 6.16 15.25", "the path's end": "Si11 6.48 6.16 13.78; Si12 8.87 6.16 13.86; C23 6.18 4.61 12.76; C24 9.22 4.61 12.80; C27 6.18 7.70 12.76; C28 9.22 7.70 12.80; Si143 9.46 6.17 16.23; Cl144 10.49 7.77 16.99; Cl145 10.45 4.54 17.00; Cl146 7.65 6.20 17.20; H147 5.72 6.15 15.05"}, "run_times": ["relaxations with the learned potential PET-MAD and D3(BJ) (142 atoms): 204 s on 8 vCPUs (AMD EPYC).", "search for the step's paths with the learned potential PET-MAD and D3(BJ) (147 atoms): 7,473 s on 16 vCPUs (AMD EPYC).", "r²SCAN+rVV10 relaxation in our DFT code, with the learned potential PET-MAD choosing the steps, 7 runs (142 to 147 atoms): 67 to 363 s each on 16 vCPUs (AMD EPYC, Intel Xeon).", "r²SCAN+rVV10 single point in our DFT code, with a search for lower electronic states, 10 runs (142 to 147 atoms): 108 to 511 s each on 16 vCPUs (AMD EPYC, AMD EPYC 9755, Intel Xeon, Intel Xeon 6975P-C, Intel Xeon Platinum 8375C).", "r²SCAN+rVV10 relaxation of a molecule in our DFT code, with the learned potential PET-MAD choosing the steps (5 atoms): 15 s on 8 vCPUs (AMD EPYC).", "r²SCAN+rVV10 single point of a molecule in our DFT code, with a search for lower electronic states (5 atoms): 18 s on 8 vCPUs (AMD EPYC).", "r²SCAN+rVV10 search for saddles and their ends in our DFT code, with the learned potential PET-MAD choosing the steps (147 atoms): 688 s on 16 vCPUs (AMD EPYC).", "search for the lowest product with the learned potential PET-MAD and D3(BJ) (147 atoms): 232 s on 16 vCPUs (Intel Xeon).", "rev-vdW-DF2 single point in our DFT code, with a search for lower electronic states, 2 runs (142 to 147 atoms): 69 to 104 s each on 16 vCPUs (AMD EPYC).", "RPBE single point in our DFT code, with a search for lower electronic states, 2 runs (142 to 147 atoms): 100 to 235 s each on 16 vCPUs (AMD EPYC, Intel Xeon).", "HSE06-D3(BJ) single point in our DFT code, with a search for lower electronic states, 2 runs (142 to 147 atoms): 22 to 23 s each on one H100.", "ωB97M-V single point in our DFT code, with a search for lower electronic states (147 atoms): 78 s on one H100.", "rev-vdW-DF2 single point of a molecule in our DFT code, with a search for lower electronic states (5 atoms): 12 s on 8 vCPUs (AMD EPYC).", "RPBE single point of a molecule in our DFT code, with a search for lower electronic states (5 atoms): 7 s on 8 vCPUs (AMD EPYC).", "HSE06-D3(BJ) single point of a molecule in our DFT code, with a search for lower electronic states (5 atoms): 16 s on 8 vCPUs (AMD EPYC).", "rev-vdW-DF2 single points on 3 structures in our DFT code, with a search for lower electronic states (147 atoms): 375 s on 16 vCPUs (Intel Xeon).", "RPBE single points on 3 structures in our DFT code, with a search for lower electronic states (147 atoms): 378 s on 16 vCPUs (Intel Xeon).", "HSE06-D3(BJ) single points on 3 structures in our DFT code, with a search for lower electronic states (147 atoms): 59 s on one H100.", "r²SCAN+rVV10 force constants by finite differences in our DFT code, 4 runs (142 to 147 atoms): 670 to 2,556 s each on 16 vCPUs (AMD EPYC, Intel Xeon).", "r²SCAN+rVV10 force constants by finite differences in our DFT code (5 atoms): 65 s on 8 vCPUs (AMD EPYC)."]}